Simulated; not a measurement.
{"formula": "Mg3Nb2O8", "space_group": "Cmce", "property": "refractive index and optical absorption", "method": {"name": "r²SCAN by independent particles, moved to HSE06's gap, without excitons, local fields, phonons or spin–orbit coupling", "program": "dft", "known_error": "In our tests on 54 crystals with direct gaps over 1.2 eV, it missed the refractive index measured below the gap by 3% on average, while Abbe numbers were about a quarter too high, and absorption near the edge was often only half the measured."}, "notes": ["The onsets share the error of HSE06's gap. In our tests on 35 oxides of early transition metals to which it gave over 4 eV, HSE06's gap was always wider than the measured one, mostly an edge of absorption, by 1.0 eV on average.", "Coordinates of k are in the reciprocal axes of the conventional cell.", "The remaining notes are on the crystal's structure and ground state.", "In a wide-gap oxide of Ti, V, Nb, Ta, Mo or W, the gap in r²SCAN is typically 0 to 15% below the measured edge of absorption, by our tests."], "structure": {"cell": {"a": 6.124, "b": 11.861, "c": 8.574}, "sites": [["Mg", "4a", 0, 0, 0], ["Mg", "8e", 0.25, 0.1305, 0.25], ["Nb", "8f", 0, 0.1246, 0.6176], ["O", "8f", 0, 0.0011, 0.2423], ["O", "8f", 0, 0.2434, 0.2322], ["O", "16g", 0.2418, 0.1163, 0.4917]], "relaxed_in": "r²SCAN", "starting_structure": "a guess, made by putting other elements into another crystal's structure, and relaxing or resizing it with learned potentials"}, "values": {"refractive_index_at_long_wavelengths": 1.9, "electronic_permittivity": 3.61, "refractive_index_at_589_nm": 1.93, "refractive_index_at_589_nm_by_polarisation": {"along a": 1.95, "along b": 1.91, "along c": 1.94}, "birefringence_at_long_wavelengths": 0.031, "birefringence_at_589_nm": 0.033, "abbe_number": 41, "onset_of_direct_absorption_at_1_per_μm_eV": 6.3, "onset_above_band_gap_eV": 0.19, "onset_of_direct_absorption_at_10_per_μm_eV": 6.43, "direct_absorption_at_589_nm_per_μm": 0, "efficiency_of_an_ideal_solar_cell_0.5_μm_thick_by_direct_absorption_percent": 0.0}, "ground_state": {"method": "r²SCAN", "program": "dft", "energy_above_hull_meV_per_atom": 46, "magnetic_order": "none"}, "notes_on_the_results": {"notes": ["Every transition is moved up by 1.12 eV, which makes the least direct gap 6.19 eV, as in HSE06. The band gap in HSE06 is 6.11 eV, and without phonons nothing is absorbed between the two.", "The transition across r²SCAN's least direct gap, at the zone-boundary point k = (0, 1, 0), is forbidden or nearly so: its Kane energy 2|p|²/m is under 0.01 eV. The first transition at that point whose mean Kane energy is 1 eV or more lies 0.50 eV higher.", "The polarisations' onsets lie close together: their spread, from where one reaches 1 per μm to where all do, is 0.05 eV.", "Up to 13 eV, the mean ε₂, smoothed, has peaks of 6.0 at 7.4 eV and 6.6 at 9.8 eV."]}, "run_times": {"this_property": ["HSE06 single point with band energies (26 atoms, 3×3×3 k-mesh, bands at 4 k-points): 56 s on 16 vCPUs (AMD EPYC).", "r²SCAN single point with independent-particle optics, 2 runs (26 atoms, 72 k-points): 16 s (1 k-point for the optics, 66 empty bands) and 4.3 min (91 empty bands) on 4 vCPUs (AMD EPYC).", "Together these used 33 vCPU-minutes."]}}